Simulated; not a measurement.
{"formula": "SrMgZn2Ga", "space_group": "Imm2", "property": "orbital make-up of the electronic states", "method": {"name": "r²SCAN, with Löwdin's projections of the states", "program": "our DFT code", "known_error": "In our tests on 61 crystals, our DFT code and VASP agreed within 0.05 eV on a centre and 1 point on a share nine times in ten, but another choice of orbitals often changes a share by 10 to 60% of itself, and typically moves a centre by 0.1 eV, or by 0.3 for an early metal's d and 0.7 for a metal's p."}, "notes": ["Our DFT code projects the states on free atoms' orbitals, made orthogonal by Löwdin's method, and our own script averages over energy, so counts and shares are approximate.", "A shell's centre is the mean energy of the middle 80% of its filled states, over all its element's atoms, and its marks are the means around their 10% and 90% points. Its count includes its share of the bonds, so a formally empty shell has one too.", "In our tests against measurement (in arXiv:1505.05245 and arXiv:2007.11150), r²SCAN put the d states of Zn and Cd 1.6 to 3.2 eV too high.", "Energies are from the Fermi level, and states are counted down to −17 eV. A shell may have gaps between its marks, so its centre is a mean and needn't be a level. Weight in a distant band can pull a mark far out, and the centre too.", "Densities of states are of both spins, and are converged to about 5%, except beside narrow peaks and in dips. Those at the Fermi level are averaged over about 0.1 eV, so beside a steep edge they take in its tail.", "The rest of the states lies in shells that aren't named, such as most elements' outer s, or in no orbital, as between the atoms. Most metals' empty p shells aren't projected on, so their neighbours' counts and shares take in part of that weight.", "The empty d shell of Sr is projected on for the shares, and not for the counts.", "The d shell of Sr is wide enough to take in part of the neighbours' states, so its weight at the Fermi level can be too high."], "values": {"filled_shells": {"Zn 3d": {"electrons_per_atom": 10.0, "centre_eV": -7.24, "lower_mark_eV": -7.5, "upper_mark_eV": -6.9}, "Ga 4s": {"electrons_per_atom": 1.7, "centre_eV": -6.09, "lower_mark_eV": -8.0, "upper_mark_eV": -2.2}, "Ga 4p": {"electrons_per_atom": 3.5, "centre_eV": -1.81, "lower_mark_eV": -4.8, "upper_mark_eV": -0.3}}, "states_at_the_fermi_level_per_eV_per_atom": 0.51, "mean_states_per_eV_per_atom_in_ranges_from_the_fermi_level": {"−1.5 to 0 eV": 0.49, "−0.3 to 0 eV": 0.56, "0 to 0.3 eV": 0.46, "0 to 1.5 eV": 0.32}, "shares_at_the_fermi_level_percent": {"Ga 4p": 34, "Sr 4d": 31, "Ga 4s": 1, "Zn 3d": 1, "the rest": 33}, "states_at_the_fermi_level_per_eV_per_atom_of_its_element": {"Sr 4d": 0.78, "Zn 3d": 0.01, "Ga 4s": 0.036, "Ga 4p": 0.86}}, "structure": {"cell": {"a": 4.385, "b": 4.441, "c": 11.239}, "sites": [["Sr", "2a", 0, 0, 0], ["Mg", "2b", 0, 0.5, 0.2515], ["Zn", "2a", 0, 0, 0.6125], ["Zn", "2b", 0, 0.5, 0.7524], ["Ga", "2a", 0, 0, 0.3867]], "relaxed_in": "r²SCAN", "starting_structure": "a calculated one from the Alexandria database"}, "ground_state": {"method": "r²SCAN", "program": "our DFT code", "energy_above_hull_meV_per_atom": 35, "magnetic_order": "none"}, "notes_on_the_results": {"notes": ["Within 1.5 eV of the Fermi level the density of states, per eV and atom and averaged over about 0.1 eV, is highest (0.65) at −0.35 eV. It stays above half of that from −2.23 to +0.42 eV, which reaches beyond those 1.5 eV. Within 1.5 eV of the Fermi level it is lowest (0.18) at the upper end of that range."]}, "run_times": {"this_property": ["Our DFT code, r²SCAN single point with density of states, 2 runs (5 atoms, 9×9×9 k-mesh, 16×16×16 k-mesh for the density of states): 23 to 27 s each on 16 vCPUs (AMD EPYC).", "Of these, the runs added for the analysis of the shells (methods run: r²SCAN) used 6.1 vCPU-minutes.", "Of these, the runs added for the analysis of the Fermi level (methods run: r²SCAN) used 7.2 vCPU-minutes.", "A calculation may also rest on runs that weren't added for it."]}}